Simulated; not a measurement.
{"formula": "Ta3SeI7", "space_group": "P6_3mc", "property": "band gap under pressure", "method": {"name": "r²SCAN+rVV10, from cells of slightly less and more volume with the shape and atoms relaxed, at 0 K", "program": "dft", "known_error": "In our tests of r²SCAN on nine mostly stiff crystals without moments, the gap's dE/d ln V was on average 1.0 eV from the measured one and its dE/dP 7 meV per GPa, though a soft crystal's error per GPa can be many times that."}, "notes": ["Its molecules, chains or layers are only weakly bound to one another, so the modulus, and any slope per GPa, is rough.", "The slopes leave out spin–orbit coupling, which can change them."], "caution": "Some of these results are doubtful; see the notes after them.", "values": {"gap_slope_with_pressure_meV_per_GPa": -2.7, "gap_slope_with_log_volume_eV": 0.07, "least_direct_gap_slope_with_log_volume_eV": -0.03, "hydrostatic_bulk_modulus_GPa": 27.3}, "structure": {"cell": {"a": 7.578, "c": 13.689}, "sites": [["Ta", "6c", 0.1292, 0.8708, 0], ["Se", "2a", 0, 0, 0.1374], ["I", "2b", "1/3", "2/3", 0.8946], ["I", "6c", 0.169, 0.831, 0.3646], ["I", "6c", 0.4975, 0.5025, 0.613]], "relaxed_in": "r²SCAN+rVV10", "starting_structure": "a calculated one from the Materials Project"}, "ground_state": {"method": "r²SCAN+rVV10", "program": "dft", "energy_above_hull_meV_per_atom": 0, "band_gap_eV": 0.73, "band_gap_with_spin_orbit_eV": 0.7, "magnetic_order": "none"}, "notes_on_the_results": {"notes": ["With 2% less and more volume (steps of 0.02 in ln V), and the shape and atoms relaxed, the pressure changes by +0.60 and −0.49 GPa, which is a bulk modulus of 27.3 GPa. Each 1% of volume changes a by 0.17% and c by 0.66%.", "The r²SCAN+rVV10 gap changes by −1 meV when squeezed and by +2 meV when stretched, so dE/d ln V is 0.07 eV and dE/dP is −2.7 meV per GPa.", "The least direct gap changes by +1 meV when squeezed and by 0 meV when stretched, so its dE/d ln V is −0.03 eV and its dE/dP is 0.9 meV per GPa.", "A slope of under 1 eV in the volume is within the method's error, so even its sign is unsure.", "The remaining notes are on the crystal's structure and ground state.", "At its size, the gap in r²SCAN+rVV10 is typically 20 to 40% too narrow, by our tests, and can be under half the real one."]}, "run_times": {"this_property": ["r²SCAN+rVV10 relaxation in a fixed cell, 5 runs (22 atoms, 75 k-points): from 28 s (1 step) to 82 s (5 steps) on 16 vCPUs (Intel Xeon), summing to 4.5 min.", "r²SCAN+rVV10 single point with band energies, 3 runs (22 atoms, 48 k-points, bands at 26 k-points): 15 to 30 s each on 16 vCPUs, summing to 74 s.", "Together these used 92 vCPU-minutes."]}}